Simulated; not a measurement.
{"formula": "SrCaMgSbAs", "space_group": "Cmc2_1", "property": "point defect", "of": {"defect": "O on As's site"}, "method": {"name": "DD-RSH-CAM supercell at one k-point, with the atoms held where r²SCAN+rVV10 left them after a search in PBEsol, and corrected for its size", "program": "Our DFT code for the hybrid's energies, with VASP 6.6.1 for the search and the defect's orbitals, our DFT code for the band gap and the permittivities, and pydefect 0.10.1 for the correction", "known_error": "Seventeen donors' levels were 0.19 eV from measured ones on average, but the six deeper than 0.1 eV were 0.4 off and the worst 1.7. Those checks against measurement, and any on this hybrid's levels in the notes, took its energies from VASP, and weren't repeated with our DFT code's, which are used here."}, "notes": ["Charges from +1 to −3 were calculated, in a supercell of 50 atoms whose images lie 11.7 Å apart. There, at one mean-value k-point, away from Γ, VASP relaxed 21 defect structures with PBEsol, and then, with r²SCAN+rVV10, the best at each charge that the defect held. A relaxation stops, often at its first step in the second functional, once it is predicted to gain under 4 meV more in the first or 8 meV in the second, and that gain is counted. One that runs out of steps may have up to 50 meV left. The size correction (after Kumagai and Oba) uses a static permittivity of 13.5 to 15.1 by axis.", "The remaining notes are on the crystal's structure and ground state.", "The gap in r²SCAN+rVV10 is typically 20 to 30% too narrow, by our tests.", "With spin–orbit coupling a gap in r²SCAN+rVV10 is usually too narrow, so it needn't be nearer the real one than the gap without."], "caution": "Some of these results are doubtful; see the notes after them.", "structure": {"cell": {"a": 4.494, "b": 17.094, "c": 7.605}, "sites": [["Sr", "4a", 0, 0.2106, 0], ["Ca", "4a", 0, 0.0344, 0.3557], ["Mg", "4a", 0, 0.4036, 0.1879], ["Sb", "4a", 0, 0.4348, 0.5639], ["As", "4a", 0, 0.1676, 0.5975]], "relaxed_in": "r²SCAN+rVV10", "starting_structure": "a calculated one from the Open Quantum Materials Database"}, "values": {"host_band_gap_eV": 1.7, "stable_charges": [1, 0, -1], "transition_levels": [{"charges": "+1/0", "above_valence_band_eV": 1.17, "below_conduction_band_eV": 0.53}, {"charges": "0/-1", "above_valence_band_eV": 1.42, "below_conduction_band_eV": 0.28}]}, "ground_state": {"method": "r²SCAN+rVV10", "program": "our DFT code", "energy_above_hull_meV_per_atom": 0, "magnetic_order": "none"}, "notes_on_the_results": {"notes": ["VASP then ran DD-RSH-CAM on four of the defect's structures and on the perfect cell, with the atoms held. Those are the states that were stable in r²SCAN or might become so, and the hybrid hasn't tested any other charge. The valence-band top is the perfect cell's highest level, moved by r²SCAN's step from its k-point to the true top, and the gap of 1.7 eV is DD-RSH-CAM's by our DFT code. These values leave out spin–orbit coupling, which narrows the ground state's gap by 0.14 eV. DD-RSH-CAM's share of exact exchange falls from 100% at short range to 12% at long range, which is the inverse of the crystal's electronic permittivity, and is half way between at 0.4 Å. Our DFT code then ran each of VASP's DD-RSH-CAM supercells again, with its own PAW files, starting from VASP's spins, and sought no other spin. The hybrid's energies and forces, the potentials for its size corrections and the perfect cell's levels are all our DFT code's. VASP's runs give only the shapes and heights of the defect's orbitals, which decide whether a state counts, and the atoms' shares of the spin.", "As the Fermi level rises through the gap, the defect's charge goes from +1 to 0, then −1. (+1/0) lies 1.17 eV above the valence-band top and 0.53 eV below the conduction-band bottom. (0/−1) lies 1.42 eV above the valence-band top and 0.28 eV below the conduction-band bottom.", "Counting from the valence-band top, the study from r²SCAN+rVV10's energies, in HSE06's gap of 1.6 eV, has (+1/0) at 1.11 eV; (0/−1) at 1.32 eV. That puts (+1/0) 0.45 eV and (0/−1) 0.24 eV below HSE06's conduction-band bottom.", "At a charge of +1, it has 2 Mg at 2.04 Å, 1 Ca at 2.35 Å and 1 Sr at 3.06 Å, where As had 2 Mg at 2.65 Å, 1 Ca at 2.93 Å and 3 Sr at 3.15 Å (of which 2 Sr are now 4.14 Å away), and lies 1.0 Å off the site. At a charge of 0, with one unpaired electron and 39% of the atoms' spin on one O and one Sr, it has 2 Mg at 2.01 to 2.03 Å, 2 Ca at 2.29 to 2.42 Å and 1 Sr at 3.30 Å, where As had 2 Mg at 2.65 Å, 1 Ca at 2.93 Å and 3 Sr at 3.15 Å (of which 2 Sr are now 4.44 to 4.51 Å away), and lies 1.5 Å off the site. At a charge of −1, it has 1 Ca at 2.17 Å and 3 Sr at 2.42 to 2.47 Å, where As had 2 Mg at 2.65 Å, 1 Ca at 2.93 Å and 3 Sr at 3.15 Å (of which 1 Sr is now 5.35 Å away and 2 Mg are now 4.00 to 4.05 Å away), and lies 2.1 Å off the site, and one Ca atom has moved 0.7 Å towards the defect's site.", "At a charge of −1 it has moved so far that it is really an interstitial beside a vacancy. Only the nearest neighbours are listed, so longer bonds may be left out."]}, "run_times": {"this_property": ["Our DFT code, r²SCAN DFPT permittivity and Born charges with their ground state (10 atoms, 80 k-points, further k-points of its own for the field's response): 65 s on 16 vCPUs (AMD EPYC).", "Our DFT code, RPA@r²SCAN dielectric matrix at one q-point with its ground state (10 atoms, 3 k-points, 1,218 empty bands, 150 eV screening cutoff): 81 s on 16 vCPUs (AMD EPYC).", "Our DFT code, DD-RSH-CAM single point (10 atoms, 48 k-points): 73 s on 16 vCPUs (Intel Xeon).", "Our DFT code, DD-RSH-CAM's screened stand-in single point with band energies (10 atoms, 48 k-points, bands at 1 k-point): 99 s on 16 vCPUs (Intel Xeon).", "Our DFT code, r²SCAN single point, 2 runs (10 atoms): 16 s (45 k-points) and 40 s (160 k-points) on 4 vCPUs (Intel Xeon).", "Our DFT code, r²SCAN single point with band energies, 2 runs (10 atoms, 45 k-points): 20 s (bands at 8 k-points) and 54 s (bands at 62 k-points) on 4 vCPUs (Intel Xeon).", "Our DFT code, HSE06 single point with band energies (10 atoms, 48 k-points, bands at 1 k-point): 2.4 min on 16 vCPUs (Intel Xeon).", "Our DFT code, r²SCAN single point with band energies (10 atoms, 80 k-points, bands at 4 k-points): 21 s on 4 vCPUs (Intel Xeon).", "Our DFT code, r²SCAN DFPT Γ-point phonons, permittivity and Born charges with their ground state (10 atoms, 80 k-points, further k-points of its own for the field's response): 56 s on 16 vCPUs (AMD EPYC).", "pydefect, finite-size charge corrections, 29 runs: 2 to 4 s each on 4 vCPUs, summing to 72 s.", "Our DFT code, DD-RSH-CAM single point of a supercell, 5 runs (50 atoms, 1 k-point): from 4.2 min to 14 min (spin-polarised) on 4 vCPUs (Intel Xeon), summing to 43 min.", "Its runs, timed or not, include those on the perfect crystal, and the semilocal search for the defect's structures."]}}